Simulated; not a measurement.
{"material": "amorphous SiO₂/largely crystalline HfO₂ with an oxide layer of 50% B and 50% Pa, at 3.6×10¹⁴ cations/cm²", "family": "thinner and thicker dipole layers between amorphous silica and largely crystalline hafnia", "design": {"dopant": "Pa", "codopant": "B", "share": 50, "cations": 4}, "added_cations_1e14_per_cm2": {"B": 1.81, "Pa": 1.81}, "method": "Learned potentials made this structure. NEP89 quenched the two films, and PET-MAD relaxed them, and then, with every mass set to 25 u, melted the middle of the stack at 5000 K, held it at 3200 K for 4.5 ps, cooled it to 1400 K in 9 ps and then to 100 K, and relaxed it. r²SCAN at 500 eV (PAW, Γ point, dipole correction) then relaxed it for up to 12 steps, towards 0.12 eV/Å. Atoms tagged 0 stayed where the potentials put them, and those tagged 2 moved as one body. The undoped stacks' and crystalline oxides' values were calculated beforehand in the DFT code, with the same PAW files. A threshold shift is the vacuum step of a blank, which is the same stack with a layer of HfO₂, less this stack's. The blank's layer has as many cations as this one. What HSE06 adds to the blank is taken from a blank with eight. No cell was tested for whether bonds still join the silica to the hafnia.", "check_against_measurements": "At this dose the method failed its check. With La, Al and Y, mean shifts from the blank were 0.165 V off, where predicting no shift gives 0.166, though the three came out in the measured order. From the stack with no layer, which wasn't the check's zero, they were 0.05 V off. The measured values were interpolated or scaled from other doses, and the other elements and quantities are unchecked at this one. No measured shift was compared for B. No measured shift was compared for Pa.", "limits": "There is no silicon channel, gate metal or fixed charge, and the layer was put at the interface by hand. The potentials have no explicit long-range electrostatics. PET-MAD's energies favour large dipoles more than r²SCAN's do, so it probably exaggerates differences between layers. The slab's free faces can set its gap. The melt's height is fixed by an assumed volume for each oxide, which the added thickness mostly repeats.", "note": "This is one small glass. Its step scatters from glass to glass by 0.6 to 1.2 V, depending on the layer, so only the mean of many is a prediction. A state's shares are as the DFT code divides it among the atoms, and another division would give other shares.", "zero_of_the_shifts": "The blank only adds HfO₂ to HfO₂, which should shift nothing, yet its vacuum step lies 0.21 ± 0.05 V from that of the stack with no layer, for an unknown cause. So the zero of these shifts is unsure by about that much, and those from the blank were mostly more negative than the measured ones.", "threshold_shift_of_all_cells_V": {"mean": -0.231, "standard_error": 0.065, "cells": 126, "mean_from_the_stack_with_no_layer": -0.014}, "r2SCAN": {"vacuum_step_hafnia_less_silica_eV": -1.989, "slab_gap_eV": 3.246, "highest_filled_state_shares": {"O": 0.95, "Si": 0.03, "Hf": 0.01, "B": 0.0, "Pa": 0.02}, "lowest_empty_state_shares": {"O": 0.11, "Si": 0.0, "Hf": 0.01, "B": 0.0, "Pa": 0.88}, "threshold_shift_V": 0.351, "largest_force_left_eV_per_angstrom": 0.114, "dopants": {"B": {"effective_coordination_number": 2.97, "oxygen_bond_angstrom": 1.364, "share_of_its_oxygens_on_Si": 0.17, "share_of_its_oxygens_on_Hf": 0.83}, "Pa": {"effective_coordination_number": 3.89, "oxygen_bond_angstrom": 2.073, "share_of_its_oxygens_on_Si": 0.1, "share_of_its_oxygens_on_Hf": 0.9}}, "Si_O_Si_bridges": 42, "oxygens_on_one_Si": 12, "O_O_bonds": 0}, "HSE06_on_that_structure": {"vacuum_step_hafnia_less_silica_eV": -2.137, "slab_gap_eV": 4.912}, "structure_from_the_learned_potentials": {"cell_angstrom": [10.5, 10.5, 28.0], "elements": "O O Si O Si O Si O O O O Si O Si O O Si O O O O O O Si O O O O Si O O O Si Si Si O O Si O O Si O Si O O Si Si O O Si O Si Si O Si Si O O O O O O O O O O O Si O O Si Si O O Hf Hf O O O Hf Hf O O O O Hf Hf O Hf O Hf Hf O O O O O O O Hf Hf O O O O O O O O O Hf Hf O O O Hf Hf O O Hf O Hf O O O O Hf O Hf Hf O Hf Hf O O O O O Hf O Hf O O O B O O Pa O Pa O O B O O O", "tags": "000011001110110101010000001100001000010110110011101011110100011001001010111221221112122122212111212211112111122112121222212221112221122212121221111111111111", "positions_angstrom": [[2.664, 7.051, 7.507], [5.564, 3.476, 7.979], [6.219, 0.589, 7.008], [2.446, 10.055, 8.918], [2.391, 3.738, 13.838], [7.246, 10.149, 10.368], [6.163, 3.412, 6.478], [1.375, 8.033, 5.474], [5.447, 0.49, 12.233], [5.238, 5.689, 11.795], [10.178, 5.362, 17.02], [8.824, 4.387, 7.296], [3.433, 5.004, 13.767], [5.565, 4.095, 11.595], [7.292, 1.156, 8.121], [10.277, 7.171, 12.354], [5.41, 6.345, 5.985], [4.109, 7.087, 9.856], [6.736, 7.254, 5.675], [9.765, 10.387, 9.409], [0.376, 8.959, 7.726], [8.032, 5.595, 7.976], [9.531, 3.603, 8.536], [0.558, 3.048, 8.558], [3.46, 4.846, 8.557], [6.916, 9.828, 6.274], [5.569, 3.25, 12.982], [8.395, 2.38, 12.702], [0.179, 8.973, 6.127], [4.008, 6.889, 5.29], [3.392, 2.081, 8.579], [5.607, 4.732, 5.661], [0.412, 10.144, 17.748], [7.649, 8.38, 6.466], [3.836, 6.4, 8.434], [9.908, 4.815, 6.155], [5.872, 1.86, 6.011], [8.398, 3.136, 11.267], [5.21, 6.528, 7.583], [0.898, 8.482, 10.299], [0.712, 4.27, 11.17], [7.77, 8.082, 8.076], [5.41, 6.994, 10.845], [9.357, 6.938, 9.848], [9.162, 8.438, 5.828], [3.307, 0.58, 7.956], [7.989, 6.813, 9.029], [9.608, 4.203, 11.298], [1.082, 5.766, 10.628], [0.934, 4.253, 6.05], [1.328, 3.968, 12.626], [4.21, 3.451, 8.842], [8.228, 0.586, 9.456], [7.482, 9.46, 12.94], [0.755, 9.61, 9.131], [6.418, 9.794, 11.75], [0.987, 2.714, 5.428], [4.579, 3.474, 10.446], [1.383, 4.032, 7.579], [1.86, 5.415, 5.417], [4.829, 0.07, 7.704], [1.137, 3.138, 10.062], [8.572, 1.949, 10.22], [2.594, 0.757, 6.501], [7.766, 3.491, 6.496], [5.545, 8.425, 11.557], [0.278, 0.039, 5.621], [2.464, 6.873, 5.887], [6.766, 6.704, 10.03], [0.528, 1.597, 7.81], [0.156, 7.116, 10.782], [1.073, 1.298, 6.28], [1.774, 4.259, 15.328], [9.309, 4.669, 14.323], [8.841, 5.21, 18.626], [2.386, 8.786, 22.289], [0.916, 8.789, 20.895], [7.075, 3.992, 11.005], [8.886, 8.797, 20.688], [2.388, 1.784, 22.288], [0.582, 7.267, 17.297], [9.258, 2.41, 16.873], [4.354, 5.068, 16.72], [1.24, 0.037, 22.709], [4.894, 10.167, 18.767], [2.387, 5.282, 22.286], [10.304, 3.535, 21.173], [9.992, 3.524, 19.026], [7.641, 5.287, 22.273], [3.685, 7.034, 22.659], [5.05, 7.036, 21.183], [3.481, 5.115, 18.606], [3.684, 0.035, 22.664], [7.435, 3.83, 18.498], [2.472, 6.756, 17.651], [4.617, 10.104, 14.814], [8.887, 1.786, 20.691], [6.894, 1.018, 14.881], [0.919, 5.284, 20.89], [5.048, 0.036, 21.186], [3.135, 6.03, 15.38], [8.799, 7.737, 14.961], [1.634, 9.115, 18.095], [4.215, 8.926, 16.695], [3.633, 8.79, 20.703], [4.672, 7.008, 19.081], [10.054, 6.995, 19.045], [1.136, 6.931, 15.317], [4.831, 3.708, 18.998], [6.162, 8.787, 20.89], [5.051, 3.535, 21.183], [0.578, 3.518, 16.85], [4.707, 2.018, 16.067], [6.164, 1.784, 20.896], [9.664, 0.257, 14.852], [10.306, 7.036, 21.172], [3.611, 8.607, 18.579], [8.937, 7.039, 22.641], [6.494, 0.034, 22.708], [7.639, 8.787, 22.275], [8.89, 5.288, 20.688], [8.046, 9.601, 14.77], [1.24, 3.536, 22.71], [8.936, 0.039, 22.651], [3.636, 1.783, 20.702], [2.033, 3.892, 18.1], [4.938, 1.554, 13.832], [6.647, 1.653, 17.651], [7.642, 1.785, 22.279], [10.302, 0.039, 21.176], [3.684, 3.532, 22.659], [5.469, 0.261, 16.782], [8.419, 1.991, 18.641], [6.164, 5.287, 20.889], [6.495, 3.54, 22.704], [1.243, 7.033, 22.704], [7.513, 6.725, 18.133], [8.935, 3.538, 22.644], [10.008, 6.49, 14.156], [3.636, 5.282, 20.702], [5.728, 3.435, 17.156], [0.918, 1.787, 20.894], [6.496, 7.038, 22.702], [9.83, 9.0, 17.226], [4.2, 8.895, 15.293], [0.322, 2.291, 14.998], [10.289, 0.447, 18.969], [8.361, 2.801, 14.724], [6.973, 3.964, 15.711], [7.818, 8.641, 18.546], [0.883, 0.617, 16.53], [3.89, 7.744, 14.688], [0.142, 1.019, 15.413], [7.772, 10.493, 19.026], [3.068, 2.292, 13.769], [6.994, 9.378, 16.555]]}, "structure_after_r2SCAN": {"cell_angstrom": [10.5, 10.5, 28.0], "elements": "O O Si O Si O Si O O O O Si O Si O O Si O O O O O O Si O O O O Si O O O Si Si Si O O Si O O Si O Si O O Si Si O O Si O Si Si O Si Si O O O O O O O O O O O Si O O Si Si O O Hf Hf O O O Hf Hf O O O O Hf Hf O Hf O Hf Hf O O O O O O O Hf Hf O O O O O O O O O Hf Hf O O O Hf Hf O O Hf O Hf O O O O Hf O Hf Hf O Hf Hf O O O O O Hf O Hf O O O B O O Pa O Pa O O B O O O", "tags": "000011001110110101010000001100001000010110110011101011110100011001001010111221221112122122212111212211112111122112121222212221112221122212121221111111111111", "positions_angstrom": [[2.664, 7.051, 7.507], [5.564, 3.476, 7.979], [6.219, 0.589, 7.008], [2.446, 10.055, 8.918], [2.302, 3.909, 13.795], [7.223, 10.173, 10.34], [6.163, 3.412, 6.478], [1.375, 8.033, 5.474], [5.338, 0.584, 12.094], [5.24, 5.736, 11.79], [9.929, 5.603, 16.913], [8.824, 4.387, 7.296], [3.335, 5.181, 13.742], [5.569, 4.153, 11.555], [7.292, 1.156, 8.121], [10.231, 7.216, 12.326], [5.41, 6.345, 5.985], [4.1, 7.103, 9.847], [6.736, 7.254, 5.675], [9.766, 10.405, 9.402], [0.376, 8.959, 7.726], [8.032, 5.595, 7.976], [9.531, 3.603, 8.536], [0.558, 3.048, 8.558], [3.46, 4.846, 8.557], [6.916, 9.828, 6.274], [5.608, 3.346, 12.97], [8.343, 2.484, 12.683], [0.179, 8.973, 6.127], [4.008, 6.889, 5.29], [3.392, 2.081, 8.579], [5.607, 4.732, 5.661], [0.137, 10.361, 17.704], [7.649, 8.38, 6.466], [3.836, 6.4, 8.434], [9.908, 4.815, 6.155], [5.872, 1.86, 6.011], [8.379, 3.175, 11.214], [5.21, 6.528, 7.583], [0.894, 8.518, 10.305], [0.676, 4.332, 11.112], [7.77, 8.082, 8.076], [5.397, 7.038, 10.83], [9.344, 6.964, 9.834], [9.162, 8.438, 5.828], [3.307, 0.58, 7.956], [7.977, 6.816, 9.023], [9.574, 4.254, 11.218], [1.067, 5.818, 10.576], [0.934, 4.253, 6.05], [1.242, 4.104, 12.592], [4.21, 3.451, 8.842], [8.231, 0.596, 9.44], [7.366, 9.625, 12.927], [0.756, 9.626, 9.121], [6.34, 9.875, 11.688], [0.987, 2.714, 5.428], [4.565, 3.494, 10.451], [1.383, 4.032, 7.579], [1.86, 5.415, 5.417], [4.829, 0.07, 7.704], [1.135, 3.161, 10.063], [8.567, 1.954, 10.219], [2.594, 0.757, 6.501], [7.766, 3.491, 6.496], [5.513, 8.475, 11.537], [0.278, 0.039, 5.621], [2.464, 6.873, 5.887], [6.758, 6.729, 10.034], [0.528, 1.597, 7.81], [0.14, 7.157, 10.757], [1.073, 1.298, 6.28], [1.623, 4.443, 15.254], [9.108, 4.822, 14.274], [8.616, 5.452, 18.546], [2.118, 9.036, 22.217], [0.648, 9.039, 20.824], [7.057, 4.028, 10.924], [8.618, 9.048, 20.617], [2.12, 2.034, 22.217], [0.342, 7.507, 17.228], [9.034, 2.659, 16.801], [4.148, 5.319, 16.673], [0.972, 0.288, 22.638], [4.69, 10.374, 18.7], [2.119, 5.532, 22.215], [10.036, 3.786, 21.102], [9.748, 3.775, 18.96], [7.372, 5.538, 22.201], [3.417, 7.285, 22.587], [4.782, 7.287, 21.112], [3.248, 5.369, 18.536], [3.416, 0.286, 22.592], [7.193, 4.075, 18.44], [2.238, 7.017, 17.603], [4.45, 10.295, 14.693], [8.619, 2.037, 20.619], [6.648, 1.204, 14.81], [0.651, 5.535, 20.818], [4.78, 0.287, 21.114], [2.942, 6.245, 15.31], [8.664, 7.943, 14.885], [1.354, 9.343, 18.08], [3.812, 9.302, 16.603], [3.364, 9.041, 20.631], [4.433, 7.275, 19.01], [9.862, 7.181, 18.98], [0.956, 7.111, 15.267], [4.582, 3.952, 18.934], [5.894, 9.038, 20.818], [4.783, 3.786, 21.111], [0.361, 3.77, 16.748], [4.464, 2.259, 16.006], [5.896, 2.035, 20.825], [9.391, 0.516, 14.854], [10.037, 7.287, 21.1], [3.349, 8.856, 18.502], [8.669, 7.29, 22.57], [6.226, 0.285, 22.636], [7.371, 9.038, 22.203], [8.622, 5.539, 20.616], [7.851, 9.781, 14.77], [0.972, 3.787, 22.638], [8.667, 0.29, 22.58], [3.368, 2.034, 20.631], [1.794, 4.162, 18.009], [4.817, 1.649, 13.69], [6.425, 1.893, 17.555], [7.374, 2.036, 22.207], [10.034, 0.29, 21.104], [3.416, 3.782, 22.587], [5.217, 0.526, 16.693], [8.176, 2.241, 18.56], [5.896, 5.538, 20.817], [6.227, 3.79, 22.632], [0.974, 7.284, 22.633], [7.28, 6.988, 18.131], [8.667, 3.788, 22.572], [9.839, 6.631, 14.121], [3.368, 5.533, 20.631], [5.491, 3.679, 17.085], [0.65, 2.038, 20.822], [6.228, 7.289, 22.631], [9.544, 9.226, 17.191], [3.954, 9.139, 15.219], [0.116, 2.508, 14.956], [10.018, 0.696, 18.905], [8.109, 2.995, 14.654], [6.773, 4.18, 15.668], [7.466, 8.907, 18.525], [0.649, 0.809, 16.486], [3.72, 7.953, 14.656], [-0.092, 1.251, 15.388], [7.502, 10.748, 18.962], [2.98, 2.466, 13.681], [6.722, 9.583, 16.504]]}, "run_times": ["melt and quench of 2 cells with the learned potential PET-MAD, 64 runs (156 atoms): 2,902 to 4,770 s each on 4 vCPUs (AMD EPYC).", "r²SCAN relaxation, 127 runs (156 atoms): 248 to 3,036 s each on 16 vCPUs (AMD EPYC, Intel Xeon).", "HSE06 single point, 4 runs (156 atoms): 382 to 562 s each on 16 vCPUs (AMD EPYC)."]}